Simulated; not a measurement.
{"formula": "FeCrO3", "space_group": "R-3", "property": "dielectric response", "method": {"name": "r²SCAN+U (U = 2.5 eV on Fe and 1 eV on Cr) finite displacements for the vibrations and the Born charges, by forces and Berry phases, and HSE06 perturbation theory for the electronic permittivity, at 0 K, in its magnetic order", "program": "dft", "known_error": "In our tests of this method on magnetic insulators in which HSE06 gave a value, most of them with a U, the electronic permittivity was typically 5% from the measured one (12 crystals, whose mean errors reached 10%), and the static one typically 7% (15, many measured at room temperature, whose mean errors reached 21%)."}, "notes": ["The indices and the reflectance, at normal incidence, hold well below the gap and above the vibrations, and the polarisability is by Clausius and Mossotti's relation. A single permittivity is a mean over directions, and the single index and the reflectance follow from the mean electronic permittivity. The principal indices are listed lowest first, and the birefringence is their spread.", "Tensors have x along a and y in the plane of a and b, and a Born tensor is that of the atom at its site's listed position, with a row for each direction of the field.", "The listed frequencies are harmonic, at Γ and transverse, with each degenerate set given once. Stability away from Γ wasn't calculated.", "The remaining notes are on the crystal's structure and ground state.", "In our tests on oxides, the gap in r²SCAN with a U missed measured ones by 0.5 eV on average, and was about as often too wide as too narrow.", "r²SCAN+U can choose the wrong magnetic order, or give one to a crystal that really has none."], "caution": "Some of these results are doubtful; see the notes after them.", "structure": {"cell": {"a": 5.028, "c": 13.621}, "sites": [["Fe", "6c", 0, 0, 0.1408], ["Cr", "6c", 0, 0, 0.3459], ["O", "18f", 0.0064, 0.3076, 0.252]], "relaxed_in": "r²SCAN+U (U = 2.5 eV on Fe and 1 eV on Cr)", "starting_structure": "a calculated one from the Materials Project"}, "values": {"static_permittivity": 15.4, "electronic_permittivity": 5.79, "ionic_permittivity": 9.66, "refractive_index": 2.41, "principal_refractive_indices": [2.369, 2.425, 2.425], "birefringence": 0.056, "reflectance_below_the_gap": 0.17, "electronic_polarisability_Å3_per_formula_unit": 7.3, "static_permittivity_tensor": [[15.9, 0, 0], [0, 15.9, 0], [0, 0, 14.5]], "electronic_permittivity_tensor": [[5.88, 0, 0], [0, 5.88, 0], [0, 0, 5.61]], "born_charges_e": [{"site": "Fe", "mean": 3.85, "tensor": [[3.97, 0.19, 0], [-0.19, 3.97, 0], [0, 0, 3.62]]}, {"site": "Cr", "mean": 3.13, "tensor": [[3.28, -0.2, 0], [0.2, 3.28, 0], [0, 0, 2.83]]}, {"site": "O", "mean": -2.33, "tensor": [[-2.37, 0.29, -0.62], [0.28, -2.46, -0.26], [-0.8, -0.28, -2.15]]}], "infrared_active_frequencies_cm-1": [244, 299, 378, 417, 473, 511, 561, 608], "permittivity_that_each_adds": [2.13, 1.83, 1.2, 0.11, 2.96, 0.99, 0.39, 0.05], "other_optical_frequencies_cm-1": [192, 259, 279, 308, 387, 429, 470, 506, 602, 670], "highest_polar_longitudinal_frequency_cm-1": 702}, "ground_state": {"method": "r²SCAN+U", "program": "dft", "energy_above_hull_meV_per_atom": 5, "magnetic_order": "ferrimagnetic"}, "notes_on_the_results": {"notes": ["Perturbation theory here doesn't take r²SCAN with spin, so the electronic permittivity is HSE06's, on the same structure. The field's k-mesh was a little too coarse. So HSE06's response is corrected by half of the change that PBEsol+U shows from that mesh to a converged one, since HSE06's electronic permittivity changed by about that share in our tests. Uncorrected, the mean electronic permittivity is 5.73.", "Of the 9.66 that the ions add to the mean permittivity, 2.96 comes from the vibration at 473 cm⁻¹ (kinetic energy 78% O and 21% Cr), 2.13 from that at 244 cm⁻¹ (59% Fe, 28% Cr and 13% O) and 1.83 from that at 299 cm⁻¹ (52% Fe and 45% O). The polar vibrations' mean frequency, weighted by what each adds and taken over inverse squares, is 340 cm⁻¹.", "The lowest optical vibration's kinetic energy is 91% Fe, and the highest one's 99% O.", "The structure's symmetry forbids piezoelectricity.", "For comparison, the crystal was relaxed again and calculated wholly in PBEsol, with a U of 2.8 eV on Cr and 3.5 eV on Fe. Its volume there is 0.6% smaller. That gives a mean electronic permittivity of 7.97 and a static one of 18.5, with the lowest vibration at 183 cm⁻¹. That relaxation, and any run in PBEsol with phonons or Berry phases, count in this record's times, but not in its values."]}, "run_times": {"this_property": ["r²SCAN+U finite-difference Γ-point phonons with their ground state (10 atoms, 162 k-points, spin-polarised): 2.7 min on 16 vCPUs (AMD EPYC).", "r²SCAN+U single point with Berry-phase polarisation (10 atoms, 6×6×6 k-mesh, spin-polarised): 35 s on 4 vCPUs (AMD EPYC).", "r²SCAN+U single point with Berry-phase polarisation, 10 runs (10 atoms, 6×6×6 k-mesh, spin-polarised): 36 to 50 s each on 16 vCPUs (AMD EPYC), summing to 7.2 min.", "HSE06 single point (10 atoms, 50 k-points, spin-polarised): 14 s on 16 vCPUs (AMD EPYC).", "HSE06 DFPT permittivity and Born charges with their ground state (10 atoms, 50 k-points, spin-polarised): 9.0 min on 16 vCPUs (AMD EPYC).", "PBEsol+U single point, 3 runs (10 atoms, spin-polarised): from 6 s (98 k-points) to 13 s (432 k-points) on 4 vCPUs (AMD EPYC), summing to 28 s.", "PBEsol+U single point with band energies, 2 runs (10 atoms, 432 k-points, bands at 94 k-points, spin-polarised): 8 to 9 s each on 16 vCPUs (AMD EPYC).", "PBEsol+U single point with band energies, 4 runs (10 atoms, 432 k-points, spin-polarised): from 9 s (bands at 45 k-points) to 13 s (bands at 60 k-points) on 4 vCPUs (AMD EPYC), summing to 43 s.", "PBEsol+U DFPT permittivity and Born charges with their ground state (10 atoms, 50 k-points, spin-polarised): 66 s on 4 vCPUs (AMD EPYC).", "PBEsol+U DFPT permittivity and Born charges with their ground state (10 atoms, 6×6×6 k-mesh, 6×6×6 k-mesh for the field's response in a reduced basis, spin-polarised): 2.1 min on 16 vCPUs (AMD EPYC).", "PBEsol+U relaxation (10 atoms, 98 k-points, spin-polarised, 5 steps): 9 s on 4 vCPUs (AMD EPYC).", "PBEsol+U DFPT Γ-point phonons, permittivity and Born charges with their ground state (10 atoms, 6×6×6 k-mesh, 6×6×6 k-mesh for the field's response in a reduced basis, spin-polarised): 3.8 min on 16 vCPUs (AMD EPYC).", "Together these used 7.0 vCPU-hours."]}}